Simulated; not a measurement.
{"formula": "KInNbCl6", "space_group": "P-31c", "property": "magnetic ground state among collinear orders", "method": {"name": "r²SCAN+rVV10", "program": "dft", "known_error": "On insulators without a U in our tests, it told rightly whether a magnet has a net moment or is an antiferromagnet in 124 of 135, missed measured ordered moments by 0.4 μB on average, and gave an order to 9 of 22 that really have none. Its competing phases and elements may have used any of our builds. Put on one zero, their energies agreed within 0.13 meV per atom in nine of ten, but about one magnetic run in fifty ended in another state."}, "notes": ["The moments are spins alone, and a site's is that within a sphere whose radius is about 0.4 of its atom's shortest bond. That holds only a third to three quarters of a 4d or 5d ion's spin.", "Without a U, the gap in r²SCAN+rVV10 of a compound with moments on an open d shell can be several times too narrow."], "caution": "Some of these results are doubtful; see the notes after them.", "structure": {"cell": {"a": 7.368, "c": 11.429}, "sites": [["K", "2b", 0, 0, 0], ["In", "2c", "1/3", "2/3", 0.25], ["Nb", "2d", "2/3", "1/3", 0.25], ["Cl", "12i", 0.0627, 0.3971, 0.6285]], "relaxed_in": "r²SCAN+rVV10", "starting_structure": "a calculated one from the Alexandria database"}, "values": {"magnetic_order": "ferromagnetic", "kind_of_order_is_decided_in_this_method": false, "net_moment_μB_per_formula_unit": 1.0, "magnetisation_T": 0.043, "site_moments_μB": {"Nb": 0.66}, "list_of_orders_from_another_structure_or_filling": [{"order": "parallel spins", "energy_meV_per_magnetic_atom": 0}, {"order": "spins opposed in all of the Nb–Nb pairs at 7.09 Å, all at 7.11 Å and all at 7.17 Å", "energy_meV_per_magnetic_atom": 0.9}, {"order": "spins opposed in none of the Nb–Nb pairs at 7.09 Å, none at 7.11 Å and all at 7.17 Å", "energy_meV_per_magnetic_atom": 9.5}, {"order": "spins opposed in all of the Nb–Nb pairs at 7.09 Å, all at 7.11 Å and none at 7.17 Å", "energy_meV_per_magnetic_atom": 9.5}]}, "ground_state": {"method": "r²SCAN+rVV10", "program": "dft", "energy_above_hull_meV_per_atom": 106}, "notes_on_the_results": {"notes": ["By their coarse meshes of k-points, the list's energies can be several meV off.", "The runs in the list of orders had another structure, spin state or filling of the orbitals than the ground state, so their energies don't measure the coupling of its spins.", "The magnetic order is undecided, since the lowest states are too close to rank with confidence. One of them has opposed spins and no net moment, and the values are for another.", "This is the lowest state found from 20 collinear starts. The list's distances and energies, per Nb, are from rougher runs with fewer k-points, on one structure close to the final one. With the two compared states relaxed and with the full k-points, the best other state lies 0.9 meV per Nb higher. The gap depends on the order: in r²SCAN+rVV10 and on the same k-points, another state, with opposed spins and no net moment, has a gap that is 0.07 eV wider. The list leaves out further states, from +10.0 up.", "Parallel spins gain 48 meV per Nb on leaving the crystal's symmetry, under which the electrons share a degenerate level's orbitals equally. That comes from filling some of those orbitals rather than others, together with the distortion, and mostly from the filling if the atoms hardly move.", "A distortion to a lower symmetry strains the crystal by up to 0.9% and shifts atoms by up to 0.08 Å, which is averaged out in the structure that is given. Before that averaging, Nb has 6 Cl (2 at 2.41, 2 at 2.43 and 2 at 2.45 Å)."]}}